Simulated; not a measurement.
{"formula": "CrSn3Se6", "space_group": "R3", "property": "magnetic moments under pressure", "method": {"name": "r²SCAN+rVV10, from cells of slightly less and more volume with the shape and atoms relaxed, at 0 K", "program": "dft", "known_error": "In our tests of r²SCAN on three strongly magnetic metals, the net moment's fall with pressure was within 12% of the measured one in two of them, but three times too small in YFe₂, and in 29 crystals whose d ln m/d ln V was 1 or more, another meta-GGA found no magnetic order in half, and typically differed by a factor of two in the rest."}, "notes": ["The values leave out spin–orbit coupling.", "The remaining notes are on the crystal's structure and ground state.", "Without a U, r²SCAN+rVV10 can turn an insulating sulfide or selenide with moments into a metal, as r²SCAN did GaV₄S₈ in our tests, though most such metals had no gap in HSE06 either.", "r²SCAN+rVV10 can give a metal moments that are too large, or that the real one lacks, and can choose the wrong order."], "values": {"log_moment_slope_with_log_volume": 0.92, "hydrostatic_bulk_modulus_GPa": 56.9}, "structure": {"cell": {"a": 6.834, "c": 18.906}, "sites": [["Cr", "3a", 0, 0, 0], ["Sn", "3a", 0, 0, 0.2023], ["Sn", "3a", 0, 0, 0.4791], ["Sn", "3a", 0, 0, 0.6781], ["Se", "9b", 0.0493, 0.3426, 0.5908], ["Se", "9b", 0.0557, 0.6889, 0.7507]], "relaxed_in": "r²SCAN+rVV10", "starting_structure": "a calculated one from the Alexandria database"}, "ground_state": {"method": "r²SCAN+rVV10", "program": "dft", "energy_above_hull_meV_per_atom": 105, "magnetic_order": "ferromagnetic"}, "notes_on_the_results": {"notes": ["With 2% less and more volume (steps of 0.02 in ln V), and the shape and atoms relaxed, in the same magnetic order, the pressure changes by +1.19 and −1.09 GPa, which is a bulk modulus of 56.9 GPa. Each 1% of volume changes a by 0.24% and c by 0.52%.", "The integral of the spin density's size, which is 0.42 μB per atom, changes by −1.92% when squeezed and by +1.75% when stretched, so d ln m/d ln V is 0.92. The net moment changes by +0.029 and −0.023 μB per formula unit."]}, "run_times": {"this_property": ["r²SCAN+rVV10 relaxation in a fixed cell, 5 runs (10 atoms, 432 k-points, spin-polarised): from 48 s (2 steps) to 94 s (5 steps) on 16 vCPUs (AMD EPYC), summing to 6.0 min."]}}